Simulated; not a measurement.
{"formula": "In4GaBi", "space_group": "Immm", "property": "orbital make-up of the electronic states", "method": {"name": "r²SCAN, with Löwdin's projections of the states", "program": "our DFT code", "known_error": "In our tests on 61 crystals, our DFT code and VASP agreed within 0.05 eV on a centre and 1 point on a share nine times in ten, but another choice of orbitals often changes a share by 10 to 60% of itself, and typically moves a centre by 0.1 eV, or by 0.3 for an early metal's d and 0.7 for a metal's p."}, "notes": ["Our DFT code projects the states on free atoms' orbitals, made orthogonal by Löwdin's method, and our own script averages over energy, so counts and shares are approximate.", "A shell's centre is the mean energy of the middle 80% of its filled states, over all its element's atoms, and its marks are the means around their 10% and 90% points. Its count includes its share of the bonds, so a formally empty shell has one too.", "Energies are from the Fermi level, and states are counted down to −17 eV. A shell may have gaps between its marks, so its centre is a mean and needn't be a level. Weight in a distant band can pull a mark far out, and the centre too.", "Densities of states are of both spins, and are converged to about 5%, except beside narrow peaks and in dips. Those at the Fermi level are averaged over about 0.1 eV, so beside a steep edge they take in its tail.", "The rest of the states lies in shells that aren't named, such as most elements' outer s, or in no orbital, as between the atoms.", "These states are calculated without spin–orbit coupling, which would split Bi 6p and In 5p."], "caution": "The crystal's structure or ground state is in some doubt; see the notes after the results.", "values": {"filled_shells": {"In 5s": {"electrons_per_atom": 1.4, "centre_eV": -4.44, "lower_mark_eV": -7.7, "upper_mark_eV": -1.0}, "In 5p": {"electrons_per_atom": 1.6, "centre_eV": null, "lower_mark_eV": null, "upper_mark_eV": -0.6}, "Ga 4s": {"electrons_per_atom": 1.2, "centre_eV": -5.88, "lower_mark_eV": -9.7, "upper_mark_eV": -1.3}, "Ga 4p": {"electrons_per_atom": 2.0, "centre_eV": -4.24, "lower_mark_eV": null, "upper_mark_eV": -0.8}, "Bi 6s": {"electrons_per_atom": 1.8, "centre_eV": -10.61, "lower_mark_eV": -11.7, "upper_mark_eV": -4.3}, "Bi 6p": {"electrons_per_atom": 3.1, "centre_eV": -2.71, "lower_mark_eV": -6.3, "upper_mark_eV": -0.6}}, "states_at_the_fermi_level_per_eV_per_atom": 0.42, "mean_states_per_eV_per_atom_in_ranges_from_the_fermi_level": {"−1.5 to 0 eV": 0.45, "−0.3 to 0 eV": 0.42, "0 to 0.3 eV": 0.4, "0 to 1.5 eV": 0.48}, "shares_at_the_fermi_level_percent": {"In 5p": 42, "In 5s": 22, "Bi 6p": 17, "Ga 4p": 11, "Ga 4s": 3, "Bi 6s": 2, "the rest": 3}, "states_at_the_fermi_level_per_eV_per_atom_of_its_element": {"In 5s": 0.14, "In 5p": 0.27, "Ga 4s": 0.077, "Ga 4p": 0.29, "Bi 6s": 0.048, "Bi 6p": 0.42}}, "structure": {"cell": {"a": 5.237, "b": 7.996, "c": 15.69}, "sites": [["In", "4g", 0, 0.3186, 0], ["In", "4i", 0, 0, 0.1755], ["In", "8l", 0, 0.2344, 0.3694], ["Ga", "4e", 0.2581, 0, 0], ["Bi", "4j", 0.5, 0, 0.2936]], "relaxed_in": "r²SCAN", "starting_structure": "a calculated one from the Alexandria database"}, "ground_state": {"method": "r²SCAN", "program": "our DFT code", "energy_above_hull_meV_per_atom": 99, "magnetic_order": "none"}, "notes_on_the_results": {"notes": ["Part of In 5p lies far down, among the s bands, which pull its lower mark down to −9.4 eV, and can pull its centre too, which comes out at −3.51 eV, so neither is given as a value.", "Part of Ga 4p lies far down, among the s bands, which pull its lower mark down to −8.0 eV, so that isn't given as a value.", "Within 1.5 eV of the Fermi level the density of states, per eV and atom and averaged over about 0.1 eV, is highest (0.56) at +1.30 eV. Within 1.5 eV of the Fermi level it is lowest (0.39) at +0.20 eV.", "The remaining notes are on the crystal's structure and ground state.", "The crystal's relaxation began in space group C2/m with 12 atoms in the primitive cell, and ended within 0.03 Å of the higher symmetry of space group Immm.", "Started from a learned potential's guess instead, DFT relaxes the crystal into another form, with space group C2/m and 27.34 Å³ per atom, which is 20 meV per atom lower, and which the energy above the hull doesn't count."]}, "run_times": {"this_property": ["Our DFT code, r²SCAN single point with density of states (12 atoms, 175 k-points, 1,053-point k-mesh for the density of states): 2.3 min on 16 vCPUs (Intel Xeon)."]}}